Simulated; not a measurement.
{"formula": "C12H17N3O7", "space_group": "P-1", "property": "refractive index and optical absorption", "method": {"name": "r²SCAN+rVV10 by independent particles, moved to HSE06's gap, without excitons, local fields, phonons or spin–orbit coupling", "program": "dft", "known_error": "In our tests on three crystals of molecules or rare-gas atoms the refractive index was 6 to 9% too high, partly because their relaxed cells are denser than the measured ones."}, "notes": ["Local fields, which are strong in a molecule or a molecular ion, would lower the index most along its bonds, and can halve the birefringence, though they hardly changed a carbonate's.", "The onsets rest on HSE06's gap, which is too narrow in such crystals, and leave out excitons, which lower a real edge and so take back much of that error, or reverse it. In our two tests, that gap lay 0.3 and 0.4 eV above the measured edge of absorption.", "The remaining notes are on the crystal's structure and ground state.", "In a crystal of molecules, the gap in r²SCAN+rVV10 was typically 35 to 45% narrower than by G₀W₀ in our tests."], "values": {"refractive_index_at_long_wavelengths": 1.77, "electronic_permittivity": 3.14, "refractive_index_at_589_nm": 1.86, "refractive_index_at_589_nm_by_polarisation": {"at 44° from a": 1.49, "at 62° from c": 1.85, "at 30° from c": 2.18}, "birefringence_at_long_wavelengths": 0.532, "birefringence_at_589_nm": 0.689, "abbe_number": 9.1, "onset_of_direct_absorption_at_1_per_μm_eV": 3.25, "onset_above_band_gap_eV": 0.04, "onset_of_direct_absorption_at_10_per_μm_eV": 3.4, "direct_absorption_at_589_nm_per_μm": 0, "efficiency_of_an_ideal_solar_cell_0.5_μm_thick_by_direct_absorption_percent": 2.5}, "structure": {"cell": {"a": 8.679, "b": 9.153, "c": 9.847, "alpha": 116.53, "beta": 102.61, "gamma": 91.26}, "sites": [["C", "2i", 0.017, 0.2691, 0.4828], ["C", "2i", 0.0502, 0.359, 0.6602], ["C", "2i", 0.1553, 0.9877, 0.7196], ["C", "2i", 0.2767, 0.1179, 0.7406], ["C", "2i", 0.3351, 0.5571, 0.3487], ["C", "2i", 0.3565, 0.2536, 0.898], ["C", "2i", 0.3641, 0.0778, 0.3374], ["C", "2i", 0.3984, 0.6969, 0.6394], ["C", "2i", 0.3987, 0.0696, 0.2039], ["C", "2i", 0.4293, 0.6856, 0.5017], ["C", "2i", 0.4499, 0.1993, 0.4861], ["C", "2i", 0.4814, 0.8185, 0.7853], ["H", "2i", -0.0022, 0.153, 0.1296], ["H", "2i", 0.0356, 0.6498, 0.5642], ["H", "2i", 0.0954, 0.1391, 0.008], ["H", "2i", 0.1294, 0.2446, 0.4491], ["H", "2i", 0.1064, 0.7107, 0.0136], ["H", "2i", 0.1301, 0.8917, 0.4877], ["H", "2i", 0.177, 0.5504, 0.8426], ["H", "2i", 0.174, 0.3683, 0.2485], ["H", "2i", 0.2175, 0.6181, 0.0892], ["H", "2i", 0.2723, -0.0102, 0.3285], ["H", "2i", 0.3073, 0.6081, 0.63], ["H", "2i", 0.315, 0.2446, 0.9905], ["H", "2i", 0.3342, 0.3733, 0.9038], ["H", "2i", 0.331, -0.0255, 0.0902], ["H", "2i", 0.4531, 0.8261, 0.8896], ["H", "2i", 0.4861, 0.2545, 0.923], ["H", "2i", 0.4836, 0.302, 0.7241], ["O", "2i", 0.0169, 0.6867, 0.2662], ["O", "2i", 0.0533, 0.218, 0.0935], ["O", "2i", 0.1203, 0.981, 0.8338], ["O", "2i", 0.1582, 0.4896, 0.7227], ["O", "2i", 0.2076, 0.6662, 0.0179], ["O", "2i", 0.2317, 0.4549, 0.3569], ["O", "2i", 0.3484, 0.5435, 0.2213], ["N", "2i", 0.0891, 0.8786, 0.5711], ["N", "2i", 0.3058, 0.1013, 0.6114], ["N", "2i", 0.4159, 0.2102, 0.6203]], "relaxed_in": "r²SCAN+rVV10", "starting_structure": "a measured one from the Crystallography Open Database"}, "ground_state": {"method": "r²SCAN+rVV10", "program": "dft", "energy_above_hull_meV_per_atom": 173, "magnetic_order": "none"}, "notes_on_the_results": {"notes": ["Every transition is moved up by 0.71 eV, which makes the least direct gap 3.23 eV, as in HSE06. That is also its band gap, to within 0.02 eV.", "The transition across r²SCAN+rVV10's least direct gap, at Γ, is forbidden or nearly so: its Kane energy 2|p|²/m is under 0.01 eV. The first transition at that point whose mean Kane energy is 1 eV or more lies 0.23 eV higher.", "Some polarisation reaches 1 per μm at 3.23 eV, and at 3.83 eV all of them do, a spread of 0.60 eV. The first polarisation lies at 38° from c and the last at 46° from c, 83° apart.", "Up to 10 eV, the mean ε₂, smoothed by 0.1 eV, has 5 peaks, of which the lowest in energy and the most prominent are 6.3 at 3.5 eV, 3.0 at 5.4 eV, 1.2 at 6.8 eV and 1.7 at 8.0 eV.", "The remaining notes are on the crystal's structure and ground state.", "Its volume ends 6% smaller than in the measured structure from which it began. The calculation leaves out thermal and zero-point expansion."]}, "run_times": {"this_property": ["HSE06 single point with band energies (78 atoms, 18 k-points, bands at 6 k-points): 45 s on 32 vCPUs (Intel Xeon).", "r²SCAN+rVV10 single point with independent-particle optics (78 atoms, 36 k-points, 296 bands, k·p interpolation between the k-points): 57 s on 16 vCPUs (Intel Xeon).", "r²SCAN+rVV10 single point with independent-particle optics (78 atoms, 36 k-points, 1 k-point for the optics, 105 empty bands): 61 s on 16 vCPUs (Intel Xeon).", "Together these used 55 vCPU-minutes."]}}